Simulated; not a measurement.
{"series": "Al(C2H5)Cl2* → AlCl2* + C2H5*, on the clean faces of conductors", "what_changes": "the face", "about": "These values are gathered from the members' own records, and the series may have further members that aren't given here. A pair of members is compared in the methods that have both. The methods disagree on it if two put it in opposite orders, each by more than any stated margin, and it's otherwise too close to tell if one is within that margin. Signs are counted likewise. A percentage is null where the mean size is within the margin. Agreement between methods doesn't show that they're right.", "quantities": [{"quantity": "the reaction's energy, in eV", "methods_and_checks": ["Plane-wave PAW DFT. rev-vdW-DF2 made the structures and vibrations, from starts that learned potentials proposed, and r²SCAN+rVV10, optB88-vdW and RPBE are single points on those structures. optB88-vdW is close kin to rev-vdW-DF2, so their agreement shows little, and RPBE has no dispersion, so it binds large fragments too weakly. A star marks what is adsorbed. Each fragment is alone in its cell on a clean face, where a film that grows is crowded and rough. Energies are electronic, with no zero-point energy unless they say so. Against 9 binding energies of H, O and small molecules on Ru, Rh and Ir, derived from measurements, the mean absolute error was 0.33 eV (29% of the mean size) in rev-vdW-DF2, 0.49 (43%) in r²SCAN+rVV10, 0.33 (29%) in optB88-vdW and 0.29 (25%) in RPBE. In rev-vdW-DF2, all of them were too strong. RPBE's error is mostly that of NH₃ and two alkanes, which it binds too weakly or not at all. In rev-vdW-DF2, 7 differences between them of over 0.2 eV (0.61 on average) were 25% off, and 100% had the right sign. So rev-vdW-DF2 missed our pass mark (0.2 eV and 25%, with differences under 50% off and 85% right in sign). Trends between faces are barely tested. No measured case had a halogen, a precursor or a large ligand, or was on Mo or a compound. In all 26 whole reactions that were checked against tabulated enthalpies (of metal halides, carbonyls and RuO₄), all four methods put the way from the gaseous precursor to the film too far uphill, by a mean 1.6 to 1.9 eV a molecule (47% to 57% of the mean size). Their spread doesn't show this error, and how it's shared among the steps is unknown."], "members": [{"member": "Al₃Sc(111)", "rev-vdW-DF2": 0.21, "r²SCAN+rVV10": 0.11, "optB88-vdW": 0.27, "RPBE": 0.21}, {"member": "Al₃Ta(110)", "rev-vdW-DF2": 0.6, "r²SCAN+rVV10": 0.7, "optB88-vdW": 0.61, "RPBE": 0.46}, {"member": "Al₃Ti(110)", "rev-vdW-DF2": 0.33, "r²SCAN+rVV10": 0.39, "optB88-vdW": 0.34, "RPBE": 0.2}, {"member": "CoAl(110)", "rev-vdW-DF2": -0.17, "r²SCAN+rVV10": -0.39, "optB88-vdW": -0.04, "RPBE": -0.08}, {"member": "D0₂₃-ZrAl₃(110)", "rev-vdW-DF2": 0.31, "r²SCAN+rVV10": 0.37, "optB88-vdW": 0.32, "RPBE": 0.18}, {"member": "IrAl(110)", "rev-vdW-DF2": -0.25, "r²SCAN+rVV10": -0.27, "optB88-vdW": -0.2, "RPBE": -0.29}, {"member": "NiAl(100)", "rev-vdW-DF2": 0.08, "r²SCAN+rVV10": 0.11, "optB88-vdW": 0.09, "RPBE": 0.03}, {"member": "NiAl(110)", "rev-vdW-DF2": 0.49, "r²SCAN+rVV10": 0.49, "optB88-vdW": 0.51, "RPBE": 0.42}, {"member": "Ni₂Al₃(10-11)", "rev-vdW-DF2": 0.24, "r²SCAN+rVV10": 0.32, "optB88-vdW": 0.24, "RPBE": 0.18}, {"member": "RhAl(110)", "rev-vdW-DF2": 0.13, "r²SCAN+rVV10": 0.23, "optB88-vdW": 0.15, "RPBE": 0.02}, {"member": "RuAl(100)", "rev-vdW-DF2": 0.67, "optB88-vdW": 0.66, "RPBE": 0.55}, {"member": "RuAl(110)", "rev-vdW-DF2": 0.04, "r²SCAN+rVV10": -0.04, "optB88-vdW": 0.2, "RPBE": 0.07}, {"member": "γ-TiAl(110)", "rev-vdW-DF2": 0.3, "r²SCAN+rVV10": 0.35, "optB88-vdW": 0.31, "RPBE": 0.24}, {"member": "η₂-CuAl(001)", "rev-vdW-DF2": 0.23, "r²SCAN+rVV10": 0.35, "optB88-vdW": 0.22, "RPBE": 0.4}, {"member": "θ-CuAl₂(001)", "rev-vdW-DF2": 0.16, "r²SCAN+rVV10": 0.26, "optB88-vdW": 0.09, "RPBE": 0.05}, {"member": "θ-CuAl₂(101)", "rev-vdW-DF2": 0.21, "r²SCAN+rVV10": 0.16, "optB88-vdW": 0.23, "RPBE": 0.1}]}, {"quantity": "the barrier, as the rise from the reactants to the highest of them, the top and the products, in eV", "methods_and_checks": ["Plane-wave PAW DFT. rev-vdW-DF2 made the structures and vibrations, from starts that learned potentials proposed, and r²SCAN+rVV10, optB88-vdW and RPBE are single points on those structures. optB88-vdW is close kin to rev-vdW-DF2, so their agreement shows little, and RPBE has no dispersion, so it binds large fragments too weakly. A star marks what is adsorbed. Each fragment is alone in its cell on a clean face, where a film that grows is crowded and rough. Energies are electronic, with no zero-point energy unless they say so. Against 15 barriers of small molecules on Ru, Rh, Ir and NiAl, derived from measurements (three are those of functionals that match molecular beams, one of them RPBE), the mean absolute error was 0.41 eV (46% of the mean size) in rev-vdW-DF2, 0.50 (55%) in r²SCAN+rVV10, 0.35 (39%) in optB88-vdW and 0.16 (18%) in RPBE. On average rev-vdW-DF2 put the 7 from the gas 0.56 eV (77%) too low, the 5 splittings on the surface 0.29 eV (31%) too low and the 3 recombinations 0.28 eV (22%) too high. In rev-vdW-DF2, 29 differences between them of over 0.2 eV (0.87 on average) were 58% off, and 86% had the right sign. So rev-vdW-DF2 missed our pass mark (0.2 eV and 25%, with differences under 50% off and 85% right in sign). RPBE met it. Trends between faces are barely tested. No measured case had a halogen, a precursor or a large ligand, or was on Mo or a silicide. In all 26 whole reactions that were checked against tabulated enthalpies (of metal halides, carbonyls and RuO₄), all four methods put the way from the gaseous precursor to the film too far uphill, by a mean 1.6 to 1.9 eV a molecule (47% to 57% of the mean size). Their spread doesn't show this error, and how it's shared among the steps is unknown."], "members": [{"member": "Al₃Sc(111)", "rev-vdW-DF2": 0.83, "r²SCAN+rVV10": 0.77, "optB88-vdW": 0.87, "RPBE": 0.88}, {"member": "Al₃Ta(110)", "note": "The saddle's mode hardly changes the reacting Al–C distance, so it's mainly another motion, such as a turn, a slide or an approach to the slab.", "rev-vdW-DF2": 0.66, "r²SCAN+rVV10": 0.72, "optB88-vdW": 0.67, "RPBE": 0.68}, {"member": "Al₃Ti(110)", "rev-vdW-DF2": 0.38, "r²SCAN+rVV10": 0.39, "optB88-vdW": 0.42, "RPBE": 0.45}, {"member": "CoAl(110)", "r²SCAN+rVV10": 0.38, "optB88-vdW": 0.62}, {"member": "D0₂₃-ZrAl₃(110)", "note": "In DFT a rough band between a minimum of the reactants and one of the products showed no saddle above both, so the top is the highest minimum on it.", "rev-vdW-DF2": 0.34, "r²SCAN+rVV10": 0.37, "optB88-vdW": 0.38, "RPBE": 0.4}, {"member": "IrAl(110)", "rev-vdW-DF2": 0.17, "r²SCAN+rVV10": 0.13, "optB88-vdW": 0.22, "RPBE": 0.23}, {"member": "NiAl(100)", "rev-vdW-DF2": 0.59, "r²SCAN+rVV10": 0.59, "optB88-vdW": 0.62, "RPBE": 0.72}, {"member": "NiAl(110)", "rev-vdW-DF2": 0.69, "r²SCAN+rVV10": 0.7, "optB88-vdW": 0.7, "RPBE": 0.74}, {"member": "Ni₂Al₃(10-11)", "r²SCAN+rVV10": 0.83, "optB88-vdW": 0.91, "RPBE": 0.98}, {"member": "RhAl(110)", "rev-vdW-DF2": 0.34, "r²SCAN+rVV10": 0.38, "optB88-vdW": 0.38, "RPBE": 0.39}, {"member": "RuAl(100)", "rev-vdW-DF2": 0.98, "r²SCAN+rVV10": 1.28, "optB88-vdW": 0.98, "RPBE": 1.1}, {"member": "RuAl(110)", "rev-vdW-DF2": 0.41, "r²SCAN+rVV10": 0.43, "optB88-vdW": 0.45, "RPBE": 0.38}, {"member": "γ-TiAl(110)", "note": "On the lowest proposed path DFT couldn't converge this step's saddle, so the barrier is only an estimate, which may be too high or too low.", "rev-vdW-DF2": 0.35, "r²SCAN+rVV10": 0.39, "optB88-vdW": 0.36, "RPBE": 0.46}, {"member": "η₂-CuAl(001)", "rev-vdW-DF2": 0.62, "r²SCAN+rVV10": 0.67, "optB88-vdW": 0.62, "RPBE": 0.73}, {"member": "θ-CuAl₂(001)", "rev-vdW-DF2": 0.66, "r²SCAN+rVV10": 0.63, "optB88-vdW": 0.71, "RPBE": 0.78}, {"member": "θ-CuAl₂(101)", "optB88-vdW": 0.87}]}]}